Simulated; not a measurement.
{"formula": "Ag3BiS3", "space_group": "R3c", "property": "dielectric response", "method": {"name": "r²SCAN perturbation theory, at 0 K", "program": "dft", "known_error": "In our tests of r²SCAN on salts of Pb or Bi, without spin–orbit coupling, the static permittivity was typically 17% from the measured one and up to 68% (12 crystals), and no electronic permittivity under 10 was compared with a measurement."}, "notes": ["r²SCAN can greatly overstate the polar distortion of a salt of Pb or Bi, and the frequencies and the static permittivity may then be well off.", "The indices and the reflectance, at normal incidence, hold well below the gap and above the vibrations, and the polarisability is by Clausius and Mossotti's relation. A single permittivity is a mean over directions, and the single index and the reflectance follow from the mean electronic permittivity. The principal indices are listed lowest first, and the birefringence is their spread.", "Tensors have x along a and y in the plane of a and b, and a Born tensor is that of the atom at its site's listed position, with a row for each direction of the field.", "The listed frequencies are harmonic, at Γ and transverse, with each degenerate set given once. Stability away from Γ wasn't calculated.", "The static permittivity is for a cell that keeps its shape, so it leaves out any part from a piezoelectric strain.", "The remaining notes are on the crystal's structure and ground state.", "r²SCAN puts Cu's and Ag's filled d levels too high, so such a compound's gap is typically 0.6 to 1.1 eV too narrow, and can close.", "With spin–orbit coupling a gap in r²SCAN is usually too narrow, so it needn't be nearer the real one than the gap without."], "caution": "Some of these results are doubtful; see the notes after them.", "structure": {"cell": {"a": 11.272, "c": 8.706}, "sites": [["Ag", "18b", 0.0329, 0.4004, 0], ["Bi", "6a", 0, 0, 0.1533], ["S", "18b", 0.2253, 0.1202, 0.4959]], "relaxed_in": "r²SCAN", "starting_structure": "a calculated one, made by putting other elements into a structure from the Materials Project or the Crystallography Open Database and relaxing it with the learned potential PET-OMat"}, "values": {"static_permittivity": 15.3, "electronic_permittivity": 8.51, "ionic_permittivity": 6.78, "refractive_index": 2.92, "principal_refractive_indices": [2.848, 2.952, 2.952], "birefringence": 0.104, "reflectance_below_the_gap": 0.24, "electronic_polarisability_Å3_per_formula_unit": 27.2, "static_permittivity_tensor": [[16.2, 0, 0], [0, 16.2, 0], [0, 0, 13.5]], "electronic_permittivity_tensor": [[8.71, 0, 0], [0, 8.71, 0], [0, 0, 8.11]], "born_charges_e": [{"site": "Ag", "mean": 0.92, "tensor": [[0.86, -0.13, 0.24], [-0.11, 1.03, 0.01], [0.24, 0.18, 0.87]]}, {"site": "Bi", "mean": 3.14, "tensor": [[3.29, -0.22, 0], [0.22, 3.29, 0], [0, 0, 2.83]]}, {"site": "S", "mean": -1.97, "tensor": [[-2.33, -0.6, 0.59], [-0.51, -1.75, 0.27], [0.43, 0.07, -1.82]]}], "infrared_active_frequencies_cm-1": [21, 29, 30, 40, 44, 47, 59, 83, 86, 90, 191, 208, 216, 227, 237, 267, 274, 294, 304], "permittivity_that_each_adds": [1.77, 0.02, 0.74, 0.18, 0.76, 0.05, 0.0, 0.0, 0.65, 0.31, 0.0, 0.11, 0.15, 1.02, 0.37, 0.04, 0.37, 0.18, 0.06], "other_optical_frequencies_cm-1": [20, 43, 52, 104, 230, 245, 312], "highest_polar_longitudinal_frequency_cm-1": 307}, "ground_state": {"method": "r²SCAN", "program": "dft", "energy_above_hull_meV_per_atom": 16, "magnetic_order": "none"}, "notes_on_the_results": {"notes": ["Of the 6.78 that the ions add to the mean permittivity, 1.77 comes from the vibration at 21 cm⁻¹ (kinetic energy 88% Ag), 1.02 from that at 227 cm⁻¹ (78% S and 13% Ag) and 0.76 from that at 44 cm⁻¹ (49% Ag, 40% Bi and 11% S). The polar vibrations' mean frequency, weighted by what each adds and taken over inverse squares, is 35 cm⁻¹.", "The lowest optical vibration's kinetic energy is 95% Ag, and the highest one's 91% S.", "The lowest vibration at Γ, at 20 cm⁻¹, is too near zero to tell whether the crystal would distort.", "With so narrow a gap the electronic permittivity can be far off.", "The remaining notes are on the crystal's structure and ground state.", "The crystal's relaxation moved far from the starting structure.", "Another structure of this formula, one built by analogy with a form of Ag₃SbS₃, in space group P2_1/c, lies 11 meV per atom below the crystal."]}, "run_times": {"this_property": ["r²SCAN DFPT Γ-point phonons, permittivity and Born charges with their ground state (14 atoms, 54 k-points, further k-points of its own for the field's response): 65 s on 16 vCPUs (AMD EPYC).", "r²SCAN DFPT Γ-point phonons with their ground state (14 atoms, 6×6×6 k-mesh): 1.8 min on 16 vCPUs (AMD EPYC).", "Together these used 46 vCPU-minutes."]}}